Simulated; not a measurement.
{"formula": "YMgInS4", "space_group": "Imma", "property": "point defect", "of": {"defect": "Zr on Y's site"}, "method": {"name": "DD-RSH-CAM supercell at one k-point, with the atoms held where r²SCAN left them after a search in PBEsol, and corrected for its size", "program": "VASP 6.6.1, with our DFT code for the band gap and the permittivities, and pydefect 0.10.1 for the correction", "known_error": "Seventeen donors' levels were 0.19 eV from measured ones on average, but the six deeper than 0.1 eV were 0.4 off and the worst 1.7."}, "notes": ["Charges from +1 to −1 were calculated, in a supercell of 56 atoms whose images lie 11.0 Å apart. There, at one mean-value k-point, away from Γ, VASP relaxed ten defect structures with PBEsol, and then, with r²SCAN, the best at each charge that the defect held. A relaxation stops, often at its first step in the second functional, once it is predicted to gain under 4 meV more in the first or 8 meV in the second, and that gain is counted. One that runs out of steps may have up to 50 meV left. The size correction (after Kumagai and Oba) uses a static permittivity of 12.4 to 12.7 by axis.", "VASP then ran DD-RSH-CAM on three of the defect's structures and on the perfect cell, with the atoms held. Those are the states that were stable in r²SCAN or might become so, with any other spin that lay lowest in PBEsol but that neither of the two could hold, and the hybrid hasn't tested any other charge. The valence-band top is the perfect cell's highest level, moved by r²SCAN's step from its k-point to the true top, and the gap of 2.2 eV is DD-RSH-CAM's by our DFT code. DD-RSH-CAM's share of exact exchange falls from 100% at short range to 18% at long range, which is the inverse of the crystal's electronic permittivity, and is half way between at 0.4 Å.", "Only the nearest neighbours are listed, so longer bonds may be left out.", "A shallow level's depth isn't the hybrid's own, since the model takes its mass and permittivity from the study in r²SCAN.", "The remaining notes are on the crystal's structure and ground state.", "The gap in r²SCAN is typically 20 to 30% too narrow, by our tests."], "caution": "Some of these results are doubtful; see the notes after them.", "values": {"host_band_gap_eV": 2.22, "stable_charges": [1, 0], "further_charges_may_be_stable": true, "transition_levels": [{"charges": "+1/0", "above_valence_band_eV": 2.2, "below_conduction_band_eV": 0.02, "kind": "shallow donor"}]}, "structure": {"cell": {"a": 7.718, "b": 7.772, "c": 10.917}, "sites": [["Y", "4a", 0, 0, 0], ["Mg", "4c", 0.25, 0.25, 0.25], ["In", "4e", 0, 0.25, 0.6317], ["S", "8h", 0, 0.0213, 0.2485], ["S", "8i", 0.2446, 0.25, 0.0089]], "relaxed_in": "r²SCAN", "starting_structure": "a calculated one from the Alexandria database"}, "ground_state": {"method": "r²SCAN", "program": "our DFT code", "energy_above_hull_meV_per_atom": 28, "magnetic_order": "none"}, "notes_on_the_results": {"notes": ["As the Fermi level rises through the gap, the defect's charge goes from +1 to 0. (+1/0) is shallow: no deeper state of its electron was found, and a hydrogen-like model with a calculated band mass of 0.23 free-electron masses binds it by roughly 0.02 eV. No negative state was found to be stable in the gap (though the crossing (+1/−1) lies only 0.21 eV inside the conduction band).", "Counting from the valence-band top, the study from r²SCAN's energies, in HSE06's gap of 1.7 eV, has (+1/0) shallow, about 0.02 eV from the conduction-band bottom by a hydrogen-like model.", "At a charge of +1, it has 6 S at 2.58 Å, where Y had 6 S at 2.71 Å.", "Where Zr has a partly filled d or f shell, its levels are less sure, since its structures and spins come from semilocal functionals, and a hybrid too can misplace such a shell. At a charge of −1 the extra electrons spread widely from each of the search's usual starting structures that settled in PBEsol, whose conduction band lies too low. So four distorted starting structures were relaxed again at a k-point where that band lies 0.73 eV higher. None gave a settled structure with those electrons localised in the gap. A DX centre isn't ruled out."]}, "run_times": {"this_property": ["Our DFT code, r²SCAN DFPT permittivity and Born charges with their ground state (14 atoms, 4×4×4 k-mesh, 5×5×5 k-mesh for the density and further k-points of its own for the field's response): 59 s on 16 vCPUs (AMD EPYC).", "Our DFT code, RPA@r²SCAN dielectric matrix at one q-point with its ground state (14 atoms, 1 k-point, 1,366 empty bands, 150 eV screening cutoff): 19 s on 16 vCPUs (Intel Xeon).", "Our DFT code, DD-RSH-CAM single point (14 atoms, 48 k-points): 1.8 min on 16 vCPUs (Intel Xeon).", "Our DFT code, r²SCAN single point (14 atoms, 3×3×3 k-mesh): 11 s on 4 vCPUs (Intel Xeon).", "Our DFT code, HSE06 single point (14 atoms, 48 k-points): 53 s on 16 vCPUs (Intel Xeon).", "Our DFT code, r²SCAN single point with band energies (14 atoms, 4×4×4 k-mesh, bands at 4 k-points): 18 s on 4 vCPUs (Intel Xeon).", "Our DFT code, r²SCAN DFPT Γ-point phonons, permittivity and Born charges with their ground state (14 atoms, 4×4×4 k-mesh, 5×5×5 k-mesh for the density and further k-points of its own for the field's response): 68 s on 16 vCPUs (AMD EPYC).", "pydefect, finite-size charge corrections, 12 runs: 2 to 3 s each on 4 vCPUs, summing to 25 s.", "Its runs, timed or not, include those on the perfect crystal, and the semilocal search for the defect's structures."]}}